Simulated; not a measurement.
{"material": "P6₃/mmc Cr₂AlC(0001) on Fd-3m LiGa(111)", "family": "joints between two conductors", "design": {"substrate": "LiGa", "film": "Cr2AlC", "fit": 1}, "method": "One abrupt interface between two stoichiometric slabs in vacuum, at 0 K, with the film strained to the substrate. Indices are on the axes of each space group's standard setting. Each crystal was relaxed beforehand in r²SCAN+rVV10 in VASP. The learned potential PET-MAD ranked its faces and endings, and with D3 chose the arrangement, and but for magnetic metals and some other magnets set the film's thinning and inner displacements and each slab's far face, which DFT holds as they are. r²SCAN+rVV10 in our DFT code (PAW, 480 eV, dipole correction) relaxed up to 6 Å on each side of the interface, and the same atoms of each slab alone, for up to three pairs of endings. The values are those of the pair with the highest work of separation less the cost of its two cuts, which is the potential's less what the bare slabs gain in DFT.", "check_against_measurements": {"summary": "The works were compared with published values for 30 pairs. The 6 pairs of solid elements, whose values rest on estimated surface energies, were 0.27 J/m² off (root mean square), but the 24 of a metal on a carbide, nitride or boride, mostly measured as liquid drops and then raised by 28% (the median by which the solid metals' calculated surface energies exceed their liquids' measured surface tensions), were 1.3 J/m² too high on average, and their differences hardly beat predicting none (1.15 against 1.26 J/m²). The work functions of 41 faces, nearly all of elements, were 0.31 eV off, and 0.11 eV too low on average. Works between other compounds, and the distance, are unchecked. About a fifth of the library was added after this comparison: most of its magnets, ordered alloys and semimetals, every crystal of over 24 atoms, and those with Pr, Nd or a noble gas.", "properties": {"work of separation": {"bar": "missed, with an error in a change of 1.18 J/m², against a bar of 0.45 and 1.44 for predicting no change", "least_change_taken_as_resolved": "1.45 J/m²"}, "contact potential": {"bar": "missed, with an error in a change of 0.41 eV, against a bar of 0.30 and 0.82 for predicting no change", "least_change_taken_as_resolved": "0.45 eV"}}}, "warnings": ["Cr₂AlC is taken to have no magnetic order, and so has no spin here, whether or not r²SCAN would give it a moment.", "Nothing tests how far the two crystals would react in time, or whether this interface could be grown. Other faces, endings or oxygen contents can give very different values."], "caution": "Some of these results are doubtful; see the notes after them.", "substrate": {"formula": "LiGa", "space_group": "Fd-3m", "lattice_lengths_A": [6.139, 6.139, 6.139], "face": "(111)", "cells_in_the_ending": 1, "outer_planes_before_relaxing": "Li, Ga at 0.9 Å, Ga at 1.8 Å, Li at 2.7 Å", "on_the_relaxed_bare_face": "each element's outermost atom lies at a depth of 0.0 Å for Li and 1.1 Å for Ga", "bare_work_function_eV": 3.14}, "film": {"formula": "Cr2AlC", "space_group": "P6_3/mmc", "lattice_lengths_A": [2.824, 2.824, 12.603], "face": "(0001)", "cells_in_the_ending": 1, "outer_planes_before_relaxing": "Cr, C at 1.1 Å, Cr at 2.1 Å", "on_the_relaxed_bare_face": "each element's outermost atom lies at a depth of 0.0 Å for Cr, 1.0 Å for C and 4.2 Å for Al", "note": "The lattice lengths are the unstrained crystal's, and the bare levels the strained film's.", "bare_work_function_eV": 4.7}, "fit": "7 cells of Cr₂AlC(0001) on 3 of LiGa(111), with [1-540] along [1-21], in 49.0 Å² and 104 atoms; the film is strained by +0.6% and +0.6% in the plane and −0.6% along its normal", "values": {"work_of_separation_J_per_m2": 2.78, "shortest_distance_across_A": 2.55, "contact_potential_eV": 1.56}, "standard_errors": {}, "definitions": {"work_of_separation_J_per_m2": "The energy to part the interface into two relaxed slabs, with the film still strained.", "shortest_distance_across_A": "The shortest distance between an atom of the substrate and one of the film.", "contact_potential_eV": "The film's work function less the substrate's, on the bare faces that join."}, "search": ["the learned potential PET-MAD, with D3's dispersion, relaxed 32 placings of 2 pairs of endings, and has a work of separation of 2.85 J/m² for this one", "LiGa ends, before relaxing and in one cell of its face, in Li, Ga at 0.9 Å, Ga at 1.8 Å, Li at 2.7 Å", "Cr₂AlC ends, before relaxing and in one cell of its face, in Cr, C at 1.1 Å, Cr at 2.1 Å"], "other_endings": ["in the same DFT with Cr₂AlC ending in Al, Cr at 2.1 Å, which ranks 1.39 J/m² behind: contact potential +1.36 eV and work of separation 1.33 J/m², with a bare work function of 4.50 eV for Cr₂AlC and Al–Li nearest across (its joined cell's furthest atom, of Ga, moved 0.62 Å)"], "bonding": "shortest distance across 2.55 Å (Cr–Ga, the film's atom first); contacts within 1.17 times their covalent radii and 0.7 Å of both atoms' shortest: Cr–Ga 24.5 per nm² at 2.55–2.81 Å, Cr–Li 18.4 per nm² at 2.63–2.77 Å", "structure": {"cell_A": [[0.0, 7.519, 0.0], [-6.512, -3.759, 0.0], [0.0, 0.0, 40.32]], "symbols": "Li Ga Ga Li Li Ga Ga Li Li Ga Ga Li Li Ga Ga Li Li Ga Ga Li Li Ga Ga Li Li Ga Ga Li Li Ga Ga Li Li Ga Ga Li Li Ga Ga Li Li Ga Ga Li Li Ga Ga Li Al Cr C Cr Al Cr C Cr Al Cr C Cr Al Cr C Cr Al Cr C Cr Al Cr C Cr Al Cr C Cr Al Cr C Cr Al Cr C Cr Al Cr C Cr Al Cr C Cr Al Cr C Cr Al Cr C Cr Al Cr C Cr", "substrate_atoms": 48, "positions_from_the_learned_potential_A": [[-4.34, 0.0, 7.18], [-2.17, 1.25, 8.23], [-4.34, 2.5, 8.94], [-4.34, -0.0, 9.92], [-2.18, 1.25, 10.87], [-4.34, 2.5, 11.75], [-4.34, -0.0, 12.64], [-2.17, 1.25, 13.52], [-4.34, 2.51, 14.41], [-4.34, -0.0, 15.3], [-2.17, 1.25, 16.15], [-4.72, 2.73, 17.35], [-3.72, 0.44, 18.23], [-2.17, 1.25, 20.49], [-4.76, 1.91, 20.43], [-3.01, 4.0, 20.44], [-0.0, 0.0, 7.18], [-4.34, 5.01, 8.23], [-6.51, -1.26, 8.94], [-0.0, 7.52, 9.92], [-4.35, 5.01, 10.87], [-0.0, 2.5, 11.75], [0.0, 0.0, 12.64], [-4.34, -2.51, 13.52], [-0.0, 2.51, 14.41], [0.0, 0.0, 15.3], [-4.34, -2.51, 16.05], [-6.16, -1.05, 17.31], [-0.7, 0.34, 18.24], [-4.34, -2.48, 18.52], [-0.29, 3.15, 20.42], [-4.13, -0.86, 20.44], [-2.17, 3.76, 7.18], [-0.0, 5.01, 8.23], [-2.17, 6.26, 8.94], [-2.17, 3.76, 9.92], [-0.0, 5.01, 10.87], [-2.17, 6.26, 11.75], [-2.17, 3.76, 12.64], [0.0, 5.01, 13.52], [-2.17, 6.27, 14.41], [-2.17, 3.76, 15.3], [-6.51, 1.26, 16.08], [-2.17, 5.86, 17.3], [-2.11, 3.0, 18.23], [-0.0, 5.01, 18.68], [-1.45, 6.19, 20.43], [-5.87, -3.17, 20.44], [-0.31, 3.39, 33.14], [-1.85, 2.85, 30.97], [-1.54, 4.46, 29.92], [-0.3, 3.39, 28.84], [-1.85, 2.86, 26.75], [-0.3, 3.41, 24.65], [-1.54, 4.47, 23.56], [-1.82, 2.82, 22.54], [-2.17, 1.24, 33.14], [-3.72, 0.7, 30.97], [-3.4, 2.31, 29.92], [-2.16, 1.24, 28.84], [-3.72, 0.7, 26.75], [-2.16, 1.25, 24.68], [-3.4, 2.33, 23.6], [-3.7, 0.76, 22.54], [-5.89, -3.05, 33.14], [-0.92, 0.16, 30.97], [-0.61, 1.78, 29.92], [-5.88, -3.06, 28.84], [-0.92, 0.16, 26.75], [-5.88, -3.06, 24.64], [-0.61, 1.78, 23.6], [-0.97, 0.16, 22.54], [-4.03, -0.9, 33.14], [-5.58, -1.45, 30.97], [-5.27, 0.17, 29.92], [-4.02, -0.91, 28.84], [-5.58, -1.44, 26.74], [-4.03, -0.9, 24.64], [-5.27, 0.18, 23.56], [-5.6, -1.42, 22.54], [-1.24, 6.08, 33.14], [-2.78, 5.54, 30.97], [-2.47, -0.37, 29.92], [-1.23, 6.07, 28.84], [-2.79, 5.54, 26.75], [-1.22, 6.07, 24.65], [-2.49, -0.36, 23.6], [-2.76, 5.55, 22.55], [-4.96, 1.78, 33.14], [-6.51, 1.24, 30.97], [-6.2, 2.85, 29.92], [-4.95, 1.78, 28.84], [-6.51, 1.24, 26.75], [-4.97, 1.78, 24.65], [-6.2, 2.85, 23.56], [-6.5, 1.25, 22.48], [-3.1, 3.93, 33.14], [-4.65, 3.39, 30.97], [-4.34, 5.0, 29.92], [-3.09, 3.92, 28.84], [-4.64, 3.39, 26.75], [-3.09, 3.94, 24.64], [-4.34, 5.01, 23.56], [-4.65, 3.37, 22.54]], "relaxed_positions_A": [[-4.34, 0.0, 7.18], [-2.17, 1.25, 8.23], [-4.34, 2.5, 8.94], [-4.34, -0.0, 9.92], [-2.18, 1.25, 10.87], [-4.34, 2.5, 11.75], [-4.34, 0.0, 12.64], [-2.17, 1.25, 13.52], [-4.34, 2.51, 14.41], [-4.34, 0.0, 15.3], [-2.17, 1.25, 16.17], [-4.7, 2.72, 17.34], [-3.74, 0.43, 18.24], [-2.17, 1.25, 20.53], [-4.73, 1.94, 20.46], [-3.02, 4.02, 20.45], [-0.0, 0.0, 7.18], [-4.34, 5.01, 8.23], [-6.51, -1.26, 8.94], [-0.0, 7.52, 9.92], [-4.35, 5.01, 10.87], [-0.0, 2.5, 11.75], [0.0, 0.0, 12.64], [-4.34, -2.51, 13.52], [0.0, 2.51, 14.41], [0.0, 0.0, 15.3], [-4.34, -2.5, 16.05], [-6.17, -1.05, 17.31], [-0.68, 0.32, 18.25], [-4.34, -2.48, 18.53], [-0.29, 3.11, 20.46], [-4.15, -0.86, 20.46], [-2.17, 3.76, 7.18], [-0.0, 5.01, 8.23], [-2.17, 6.26, 8.94], [-2.17, 3.76, 9.92], [-0.0, 5.01, 10.87], [-2.17, 6.26, 11.75], [-2.17, 3.76, 12.64], [0.0, 5.01, 13.52], [-2.17, 6.27, 14.41], [-2.17, 3.76, 15.3], [-6.51, 1.26, 16.1], [-2.17, 5.88, 17.31], [-2.11, 3.03, 18.25], [-0.0, 5.01, 18.72], [-1.49, 6.2, 20.46], [-5.85, -3.18, 20.45], [-0.31, 3.4, 33.12], [-1.86, 2.85, 30.95], [-1.55, 4.47, 29.9], [-0.31, 3.39, 28.82], [-1.86, 2.86, 26.75], [-0.31, 3.4, 24.67], [-1.54, 4.47, 23.59], [-1.84, 2.83, 22.58], [-2.17, 1.25, 33.12], [-3.72, 0.71, 30.95], [-3.41, 2.32, 29.9], [-2.17, 1.24, 28.82], [-3.72, 0.7, 26.75], [-2.17, 1.24, 24.69], [-3.41, 2.32, 23.62], [-3.71, 0.74, 22.58], [-5.89, -3.05, 33.12], [-0.93, 0.17, 30.95], [-0.62, 1.78, 29.9], [-5.89, -3.05, 28.82], [-0.92, 0.17, 26.75], [-5.88, -3.06, 24.66], [-0.61, 1.78, 23.62], [-0.96, 0.16, 22.58], [-4.03, -0.9, 33.12], [-5.58, -1.44, 30.95], [-5.27, 0.17, 29.9], [-4.03, -0.91, 28.82], [-5.58, -1.44, 26.75], [-4.04, -0.91, 24.66], [-5.27, 0.18, 23.59], [-5.6, -1.42, 22.58], [-1.24, 6.08, 33.12], [-2.79, 5.54, 30.95], [-2.48, -0.37, 29.9], [-1.24, 6.08, 28.82], [-2.79, 5.54, 26.75], [-1.22, 6.07, 24.67], [-2.48, -0.37, 23.62], [-2.76, 5.55, 22.58], [-4.96, 1.78, 33.12], [-6.51, 1.24, 30.95], [-6.2, 2.85, 29.9], [-4.96, 1.78, 28.82], [-6.51, 1.24, 26.75], [-4.97, 1.77, 24.67], [-6.2, 2.85, 23.59], [-6.51, 1.24, 22.51], [-3.1, 3.93, 33.12], [-4.65, 3.39, 30.95], [-4.34, 5.0, 29.9], [-3.1, 3.93, 28.82], [-4.65, 3.39, 26.75], [-3.1, 3.94, 24.66], [-4.34, 5.0, 23.56], [-4.65, 3.36, 22.58]], "largest_force_eV_per_A": 0.036}, "notes_on_the_results": {"warnings": ["The joined cell has rearranged, moving an atom of Ga in LiGa by 1.7 Å, and another search could end elsewhere.", "In the joined cell, through much of the slab of LiGa, some distances between neighbours have changed by about 0.4 Å beyond any strain, so it may no longer have the structure that is named."]}, "run_times": ["structure search with the learned potential PET-MAD and D3 (104 atoms): 99 s on 16 vCPUs (Intel Xeon).", "r²SCAN+rVV10 relaxation of a slab in our DFT code, 5 runs (48 to 104 atoms): 44 to 378 s each on 16 vCPUs (AMD EPYC).", "r²SCAN+rVV10 single point of a slab in our DFT code, 5 runs (48 to 104 atoms): 53 to 216 s each on 16 vCPUs (AMD EPYC, Intel Xeon)."]}